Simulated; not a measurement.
{"formula": "InCrO3", "space_group": "Pnma", "property": "phonon spectrum", "method": {"name": "harmonic phonons by finite displacements in r²SCAN+U", "program": "The DFT code for the forces and phonopy 4.13 for the interpolation, with our own scripts for the force constants and sums", "known_error": "In our tests of r²SCAN on magnetic insulators, mostly with a U, the highest optical frequency at Γ, without any longitudinal shift, was typically 1% from the measured one and at worst 35% (17 crystals), and the entropy, which lacks the spins' part, up to 22% too low (4)."}, "notes": ["The force constants are from frozen waves at 12 distinct wavevectors, on a superlattice that is at least 10 Å across.", "The LO–TO splitting is from Born charges and ε∞ found by perturbation theory with PBEsol+U, on the crystal as relaxed in PBEsol+U, with a U of 2.8 eV on Cr, so the longitudinal modes and the highest frequency are less sure than the rest.", "The optical frequencies at Γ are without the shift of the longitudinal modes.", "The sums over the modes are given whether or not the crystal survives to each temperature, and leave out anharmonicity, thermal expansion and the spins' part.", "An instability between the calculated wavevectors could be missed, as could a weak one to a uniform strain.", "The Debye temperature is that of a Debye spectrum with the same mean frequency, and can lie far from the usual one, which rests on the sound waves.", "The dispersion's lines are in the reciprocal axes of the conventional cell, and run from Γ up to the wave that doubles the primitive cell. A point with * is interpolated, which is least sure for the lowest branches, and can make a real mode imaginary. At ζ = 0 the longitudinal modes have their shift for that direction.", "Wavevectors q are in the reciprocal axes of the conventional cell.", "The remaining notes are on the crystal's structure and ground state.", "In our tests on oxides, the gap in r²SCAN with a U missed measured ones by 0.5 eV on average, and was about as often too wide as too narrow.", "r²SCAN+U can choose the wrong magnetic order, or give one to a crystal that really has none."], "values": {"has_imaginary_modes": false, "highest_frequency_cm-1": 707, "optical_frequencies_at_gamma_cm-1": [73, 88, 106, 123, 130, 131, 134, 153, 157, 173, 200, 203, 208, 222, 227, 240, 261, 264, 272, 294, 312, 325, 335, 340, 342, 356, 369, 371, 372, 381, 408, 420, 420, 456, 460, 462, 492, 499, 503, 511, 513, 516, 522, 526, 545, 551, 561, 562, 570, 574, 580, 588, 594, 603, 609, 680, 690], "highest_longitudinal_frequency_at_gamma_cm-1": 701, "frequencies_at_zone_boundary_cm-1": {"q = (0, 1/2, 0)": [74, 74, 78, 78, 103, 103, 115, 115, 145, 145, 175, 175, 181, 181, 188, 188, 245, 245, 251, 251, 267, 267, 290, 290, 321, 321, 350, 350, 372, 372, 373, 373, 393, 393, 432, 432, 450, 450, 488, 488, 505, 505, 513, 513, 543, 543, 552, 552, 559, 559, 560, 560, 589, 589, 591, 591, 629, 629, 686, 686], "q = (1/2, 0, 1/2)": [76, 76, 100, 100, 110, 110, 116, 116, 152, 152, 186, 186, 190, 190, 200, 200, 225, 225, 242, 242, 269, 269, 292, 292, 293, 293, 338, 338, 386, 386, 396, 396, 408, 408, 440, 440, 446, 446, 465, 465, 494, 494, 520, 520, 529, 529, 530, 530, 559, 559, 563, 563, 566, 566, 608, 608, 660, 660, 677, 677], "q = (0, 0, 1/2)": [77, 77, 91, 91, 108, 108, 124, 124, 144, 144, 145, 145, 177, 177, 236, 236, 251, 251, 252, 252, 270, 270, 307, 307, 322, 322, 328, 328, 333, 333, 362, 362, 407, 407, 436, 436, 439, 439, 464, 464, 502, 502, 514, 514, 530, 530, 536, 536, 554, 554, 565, 565, 590, 590, 599, 599, 670, 670, 698, 698], "q = (1/2, 0, 0)": [87, 87, 92, 92, 100, 100, 126, 126, 136, 136, 157, 157, 166, 166, 227, 227, 250, 250, 268, 268, 274, 274, 304, 304, 306, 306, 334, 334, 355, 355, 374, 374, 402, 402, 442, 442, 446, 446, 471, 471, 503, 503, 521, 521, 526, 526, 533, 533, 554, 554, 571, 571, 575, 575, 597, 597, 668, 668, 706, 706], "q = (1/2, 1/2, 0)": [87, 87, 87, 87, 118, 118, 118, 118, 154, 154, 154, 154, 204, 204, 204, 204, 259, 259, 259, 259, 286, 286, 286, 286, 317, 317, 317, 317, 367, 367, 367, 367, 414, 414, 414, 414, 475, 475, 475, 475, 505, 505, 505, 505, 532, 532, 532, 532, 561, 561, 561, 561, 586, 586, 586, 586, 688, 688, 688, 688], "q = (0, 1/2, 1/2)": [97, 97, 97, 97, 112, 112, 130, 130, 135, 135, 154, 154, 177, 177, 224, 224, 245, 245, 266, 266, 284, 284, 288, 288, 307, 307, 332, 332, 347, 347, 353, 353, 416, 416, 417, 417, 452, 452, 477, 477, 507, 507, 514, 514, 522, 522, 541, 541, 559, 559, 561, 561, 586, 586, 599, 599, 684, 684, 685, 685], "q = (1/2, 1/2, 1/2)": [100, 100, 100, 100, 111, 111, 111, 111, 166, 166, 166, 166, 203, 203, 203, 203, 232, 232, 232, 232, 270, 270, 270, 270, 323, 323, 323, 323, 392, 392, 392, 392, 420, 420, 420, 420, 461, 461, 461, 461, 508, 508, 508, 508, 531, 531, 531, 531, 559, 559, 559, 559, 586, 586, 586, 586, 671, 671, 671, 671]}, "dispersion_cm-1": {"(ζ, 0, 0)": {"ζ = 0": [0, 0, 0, 73, 88, 106, 123, 130, 134, 136, 153, 157, 173, 200, 203, 208, 222, 240, 242, 261, 264, 273, 294, 312, 325, 335, 340, 342, 356, 369, 371, 374, 381, 408, 421, 448, 456, 460, 462, 492, 499, 503, 511, 513, 522, 526, 545, 549, 551, 561, 562, 570, 580, 582, 594, 603, 609, 680, 690, 701], "ζ = 1/4*": [56, 58, 92, 96, 97, 109, 121, 123, 128, 130, 157, 159, 170, 183, 205, 221, 230, 232, 247, 258, 268, 291, 298, 310, 324, 330, 341, 344, 357, 361, 364, 374, 383, 408, 429, 439, 455, 458, 458, 486, 499, 509, 516, 519, 523, 524, 536, 545, 548, 556, 571, 574, 576, 577, 596, 599, 630, 682, 698, 704], "ζ = 1/2": [87, 87, 92, 92, 100, 100, 126, 126, 136, 136, 157, 157, 166, 166, 227, 227, 250, 250, 268, 268, 274, 274, 304, 304, 306, 306, 334, 334, 355, 355, 374, 374, 402, 402, 442, 442, 446, 446, 471, 471, 503, 503, 521, 521, 526, 526, 533, 533, 554, 554, 571, 571, 575, 575, 597, 597, 668, 668, 706, 706]}, "(0, ζ, 0)": {"ζ = 0": [0, 0, 0, 88, 106, 123, 130, 131, 134, 144, 153, 157, 173, 200, 203, 221, 222, 227, 240, 261, 264, 272, 294, 325, 335, 335, 340, 342, 356, 369, 372, 373, 381, 408, 420, 421, 460, 462, 492, 499, 503, 504, 513, 516, 522, 526, 545, 551, 561, 562, 570, 574, 580, 588, 594, 603, 609, 614, 680, 690], "ζ = 1/4*": [39, 40, 68, 92, 107, 108, 113, 122, 142, 149, 160, 168, 172, 192, 196, 208, 228, 238, 255, 259, 264, 265, 282, 316, 325, 329, 344, 349, 369, 372, 372, 375, 376, 410, 414, 431, 452, 470, 476, 496, 499, 510, 513, 515, 534, 535, 547, 549, 560, 561, 563, 571, 583, 585, 593, 599, 621, 621, 682, 689], "ζ = 1/2": [74, 74, 78, 78, 103, 103, 115, 115, 145, 145, 175, 175, 181, 181, 188, 188, 245, 245, 251, 251, 267, 267, 290, 290, 321, 321, 350, 350, 372, 372, 373, 373, 393, 393, 432, 432, 450, 450, 488, 488, 505, 505, 513, 513, 543, 543, 552, 552, 559, 559, 560, 560, 589, 589, 591, 591, 629, 629, 686, 686]}, "(0, 0, ζ)": {"ζ = 0": [0, 0, 0, 73, 88, 106, 123, 130, 131, 134, 154, 157, 173, 200, 208, 222, 227, 236, 240, 261, 264, 272, 294, 312, 326, 335, 340, 356, 356, 369, 371, 372, 383, 408, 420, 421, 456, 460, 477, 492, 499, 503, 511, 513, 516, 522, 545, 551, 553, 562, 570, 574, 580, 581, 588, 594, 609, 680, 690, 690], "ζ = 1/4": [53, 62, 78, 82, 105, 116, 121, 121, 131, 137, 142, 160, 183, 191, 195, 221, 232, 240, 248, 255, 280, 281, 296, 313, 326, 326, 336, 338, 355, 358, 359, 370, 392, 409, 422, 424, 449, 460, 463, 482, 497, 500, 514, 519, 519, 524, 541, 553, 553, 553, 561, 571, 579, 589, 594, 596, 643, 678, 692, 706], "ζ = 1/2": [77, 77, 91, 91, 108, 108, 124, 124, 144, 144, 145, 145, 177, 177, 236, 236, 251, 251, 252, 252, 270, 270, 307, 307, 322, 322, 328, 328, 333, 333, 362, 362, 407, 407, 436, 436, 439, 439, 464, 464, 502, 502, 514, 514, 530, 530, 536, 536, 554, 554, 565, 565, 590, 590, 599, 599, 670, 670, 698, 698]}}, "density_of_states": {"bin_width_cm-1": 40, "percent_of_modes": [0, 1, 10, 7, 5, 5, 7, 6, 6, 6, 6, 6, 7, 10, 10, 1, 3, 3]}, "mean_frequency_cm-1": 368, "mean_frequency_by_element_cm-1": {"In": 159, "Cr": 325, "O": 452}, "debye_temperature_of_the_mean_frequency_K": 706, "widest_gap_cm-1": 0, "zero_point_energy_meV_per_atom": 68.5, "vibrational_free_energy_meV_per_atom": {"50 K": 68, "100 K": 67, "200 K": 59, "298 K": 44, "600 K": -38, "1000 K": -202}, "vibrational_entropy_J_per_K_mol_atoms": {"50 K": 1.0, "100 K": 4.1, "200 K": 11.4, "298 K": 18.1, "600 K": 33.0, "1000 K": 45.1}, "isochoric_heat_capacity_J_per_K_mol_atoms": {"50 K": 2.5, "100 K": 6.9, "200 K": 14.5, "298 K": 18.8, "600 K": 23.1, "1000 K": 24.2}, "isochoric_specific_heat_at_298_K_J_per_g_K": 0.438, "mean_on_site_force_constant_N_per_m": {"In": 231, "Cr": 373, "O": 215}, "rms_displacement_along_one_axis_at_298_K_Å": {"In": 0.068, "Cr": 0.054, "O": 0.076}, "rms_displacement_along_one_axis_at_0_K_Å": {"In": 0.034, "Cr": 0.035, "O": 0.054}, "rms_displacement_by_axis_at_298_K_Å": {"In": {"a": 0.059, "b": 0.079, "c": 0.064}, "Cr": {"a": 0.053, "b": 0.056, "c": 0.054}, "O": {"a": 0.073, "b": 0.082, "c": 0.074}}}, "structure": {"cell": {"a": 5.37, "b": 7.573, "c": 5.172}, "sites": [["In", "4c", 0.0612, 0.25, 0.4794], ["Cr", "4a", 0, 0, 0], ["O", "4c", 0.4415, 0.25, 0.6255], ["O", "8d", 0.1955, 0.5666, 0.6919]], "relaxed_in": "r²SCAN+U (U = 1 eV on Cr)", "starting_structure": "a calculated one from the Materials Project"}, "ground_state": {"method": "r²SCAN+U", "program": "dft", "energy_above_hull_meV_per_atom": 39, "magnetic_order": "antiferromagnetic"}, "notes_on_the_results": {"notes": ["The zone's boundary is listed only where a wave doubles the cell. The softest mode there has 64% of its kinetic energy on In, 19% on O and 17% on Cr, and moves the atoms mostly along c. In moves furthest.", "The spectrum has no gap wider than 6 cm⁻¹.", "The forces are those of its calculated antiferromagnetic order at 0 K."]}, "run_times": {"this_property": ["r²SCAN+U single point, 81 runs (spin-polarised): from 20 s (20 atoms, 128 k-points) to 1.9 min (40 atoms, 64 k-points) on 16 vCPUs (AMD EPYC), summing to 95 min.", "r²SCAN+U single point, 34 runs (80 atoms, 32 k-points, spin-polarised): 1.7 to 2.8 min each on 16 vCPUs, summing to 72 min.", "PBEsol+U single point (20 atoms, 54 k-points, spin-polarised): 17 s on 4 vCPUs (AMD EPYC).", "PBEsol+U single point (20 atoms, 200 k-points, spin-polarised): 11 s on 16 vCPUs (AMD EPYC).", "PBEsol+U relaxation (20 atoms, 54 k-points, spin-polarised, 5 steps): 9 s on 16 vCPUs (AMD EPYC).", "PBEsol+U single point with band energies, 3 runs (20 atoms, 200 k-points, spin-polarised): from 14 s (bands at 20 k-points) to 18 s (bands at 101 k-points) on 16 vCPUs (AMD EPYC), summing to 46 s.", "PBEsol+U DFPT permittivity and Born charges with their ground state (20 atoms, 72 k-points, 384-point k-mesh for the field's response in a reduced basis, spin-polarised): 4.7 min on 16 vCPUs (AMD EPYC).", "phonopy, phonon spectrum and thermal properties from given force constants (20 atoms): 5 s on 4 vCPUs (AMD EPYC).", "phonopy, phonon density of states from given force constants (20 atoms): 2 s on 4 vCPUs (AMD EPYC).", "phonopy, phonon dispersion from given force constants (20 atoms): 2 s on 4 vCPUs (AMD EPYC).", "Together these used 46 vCPU-hours."]}}